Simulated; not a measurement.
{"formula": "Ni5Ga3Ge2", "space_group": "Cmcm", "property": "orbital make-up of the electronic states", "method": {"name": "r²SCAN, with Löwdin's projections of the states", "program": "our DFT code", "known_error": "In our tests on 61 crystals, our DFT code and VASP agreed within 0.05 eV on a centre and 1 point on a share nine times in ten, but another choice of orbitals often changes a share by 10 to 60% of itself, and typically moves a centre by 0.1 eV, or by 0.3 for an early metal's d and 0.7 for a metal's p."}, "notes": ["Our DFT code projects the states on free atoms' orbitals, made orthogonal by Löwdin's method, and our own script averages over energy, so counts and shares are approximate.", "A shell's centre is the mean energy of the middle 80% of its filled states, over all its element's atoms, and its marks are the means around their 10% and 90% points. Its count includes its share of the bonds, so a formally empty shell has one too.", "Energies are from the Fermi level, and states are counted down to −12 eV, or −17 for Ga 4s, Ga 4p, Ge 4s and Ge 4p. A shell may have gaps between its marks, so its centre is a mean and needn't be a level. Weight in a distant band can pull a mark far out, and the centre too.", "Densities of states are of both spins, and are converged to about 5%, except beside narrow peaks and in dips. Those at the Fermi level are averaged over about 0.1 eV, so beside a steep edge they take in its tail.", "The rest of the states lies in shells that aren't named, such as most elements' outer s, or in no orbital, as between the atoms. Most metals' empty p shells aren't projected on, so their neighbours' counts and shares take in part of that weight."], "values": {"filled_shells": {"Ni 3d": {"electrons_per_atom": 8.9, "centre_eV": -2.28, "lower_mark_eV": -4.1, "upper_mark_eV": -1.0}, "Ga 4s": {"electrons_per_atom": 1.1, "centre_eV": -7.27, "lower_mark_eV": -10.6, "upper_mark_eV": -3.3}, "Ga 4p": {"electrons_per_atom": 2.3, "centre_eV": -4.49, "lower_mark_eV": -9.7, "upper_mark_eV": -1.2}, "Ge 4s": {"electrons_per_atom": 1.4, "centre_eV": -9.45, "lower_mark_eV": -11.8, "upper_mark_eV": -4.2}, "Ge 4p": {"electrons_per_atom": 2.9, "centre_eV": -4.36, "lower_mark_eV": -7.8, "upper_mark_eV": -1.2}}, "states_at_the_fermi_level_per_eV_per_atom": 0.36, "mean_states_per_eV_per_atom_in_ranges_from_the_fermi_level": {"−1.5 to 0 eV": 0.9, "−0.3 to 0 eV": 0.42, "0 to 0.3 eV": 0.32, "0 to 1.5 eV": 0.32}, "shares_at_the_fermi_level_percent": {"Ni 3d": 62, "Ga 4p": 16, "Ge 4p": 12, "Ga 4s": 3, "Ge 4s": 2, "the rest": 5}, "states_at_the_fermi_level_per_eV_per_atom_of_its_element": {"Ni 3d": 0.45, "Ga 4s": 0.037, "Ga 4p": 0.19, "Ge 4s": 0.034, "Ge 4p": 0.22}}, "structure": {"cell": {"a": 3.863, "b": 11.987, "c": 11.041}, "sites": [["Ni", "4c", 0, 0.3386, 0.25], ["Ni", "8f", 0, 0.159, 0.1318], ["Ni", "8f", 0, 0.4806, 0.6316], ["Ga", "4a", 0, 0, 0], ["Ga", "8f", 0, 0.3311, 0.0222], ["Ge", "4c", 0, 0.7091, 0.25], ["Ge", "4c", 0, 0.9623, 0.25]], "relaxed_in": "r²SCAN", "starting_structure": "a calculated one from the Materials Project"}, "ground_state": {"method": "r²SCAN", "program": "our DFT code", "energy_above_hull_meV_per_atom": 3, "magnetic_order": "none"}, "notes_on_the_results": {"notes": ["Within 1.5 eV of the Fermi level the density of states, per eV and atom and averaged over about 0.1 eV, is highest (2.31) at −1.40 eV. Within 1.5 eV of the Fermi level it is lowest (0.28) at +0.40 eV."]}, "run_times": {"this_property": ["Our DFT code, r²SCAN single point with density of states (20 atoms, 400 k-points, 1,944-point k-mesh for the density of states): 2.1 min on 16 vCPUs (AMD EPYC)."]}}